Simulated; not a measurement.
{"formula": "HfCoZn", "space_group": "P-62m", "property": "a calculation that gave no result", "of": {"calculation": "magnetocrystalline anisotropy", "settings": {"functional": "r2SCAN", "self-consistent": false}}, "method": {"name": "magnetocrystalline anisotropy, for the crystal as relaxed in r²SCAN", "program": "dft"}, "notes": ["The remaining notes are on the crystal's structure and ground state.", "r²SCAN puts the magnetic metals Cr, Fe and Co too low in energy beside many of their compounds, so one that has been made can seem unstable, most of all where that element is among its competing phases.", "r²SCAN can give a metal moments that are too large, or that the real one lacks, and can choose the wrong order."], "caution": "The crystal's structure or ground state is in some doubt; see the notes after the results.", "structure": {"cell": {"a": 6.9, "c": 3.271}, "sites": [["Hf", "3f", 0.3997, 0, 0], ["Co", "1a", 0, 0, 0], ["Co", "2d", "1/3", "2/3", 0.5], ["Zn", "3g", 0.7369, 0, 0.5]], "relaxed_in": "r²SCAN", "starting_structure": "a calculated one from the Open Quantum Materials Database"}, "ground_state": {"method": "r²SCAN", "program": "dft", "energy_above_hull_meV_per_atom": 59, "magnetic_order": "ferrimagnetic", "kind_of_order_is_decided_in_this_method": false}, "notes_on_the_results": {"notes": ["The anisotropy is not settled, since the spins' response to spin–orbit coupling comes out unstable. An unstable response may be the method's fault, or the calculated collinear order may be no minimum.", "The remaining notes are on the crystal's structure and ground state.", "The crystal lies 59 meV per atom above another structure of this formula, one from Alexandria in space group Cmcm.", "The magnetic order is undecided, since most of the net moment is that of Co spins, alone or in chains or layers, on which the other spins' couplings largely cancel, and no order was obtained that differs only in that these alternate."]}, "run_times": {"this_calculation": ["r²SCAN single point with force-theorem magnetic anisotropy, stopped by an error, 3 runs (9 atoms, 432 k-points, spin-polarised): 80 s to 3.0 min each on 16 vCPUs (Intel Xeon), summing to 6.9 min."]}}